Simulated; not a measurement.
{"formula": "BaPd(PO4)2", "space_group": "C2/m", "property": "electronic permittivity and Born charges", "method": {"name": "HSE06 perturbation theory, with the ions held, on the structure from r²SCAN", "program": "dft", "known_error": "In our tests of HSE06 on 19 crystals without moments, the electronic permittivity was typically 2% from the measured one, and at worst 35% too low."}, "notes": ["The indices and the reflectance, at normal incidence, hold well below the gap and above the vibrations, and the polarisability is by Clausius and Mossotti's relation. A single permittivity is a mean over directions, and the single index and the reflectance follow from the mean electronic permittivity. The principal indices are listed lowest first, and the birefringence is their spread.", "Tensors have x along a and y in the plane of a and b, and a Born tensor is that of the atom at its site's listed position, with a row for each direction of the field. An element's sites are numbered in the structure's order.", "The structure's stability wasn't tested in HSE06.", "The remaining notes are on the crystal's structure and ground state.", "In our tests on compounds of Rh, Ir, Pd, Pt or Au with oxygen or a halogen, the gap in r²SCAN was typically 30 to 50% narrower than HSE06's, which may itself be too wide."], "caution": "Some of these results are doubtful; see the notes after them.", "values": {"electronic_permittivity": 3.76, "refractive_index": 1.94, "principal_refractive_indices": [1.839, 1.966, 2.012], "birefringence": 0.172, "reflectance_below_the_gap": 0.102, "electronic_polarisability_Å3_per_formula_unit": 18.4, "electronic_permittivity_tensor": [[3.76, 0, -0.2], [0, 4.05, 0], [-0.2, 0, 3.49]], "born_charges_e": [{"site": "Ba", "mean": 2.9, "tensor": [[2.43, 0, -0.21], [0, 2.29, 0], [-0.42, 0, 3.98]]}, {"site": "Pd", "mean": 3.35, "tensor": [[3.84, 0, -0.05], [0, 3.79, 0], [0.17, 0, 2.42]]}, {"site": "P", "mean": 4.32, "tensor": [[4.4, 0, 1.91], [0, 5.59, 0], [-0.93, 0, 2.98]]}, {"site": "O1", "mean": -1.65, "tensor": [[-2.95, 0, -1.99], [0, -0.84, 0], [-0.49, 0, -1.16]]}, {"site": "O2", "mean": -1.96, "tensor": [[-1.8, 0, 0.23], [0, -1.74, 0], [0.79, 0, -2.33]]}, {"site": "O3", "mean": -1.92, "tensor": [[-1.4, -1.01, -0.01], [-1.12, -3.03, 0.53], [0.38, 0.62, -1.35]]}]}, "structure": {"cell": {"a": 7.972, "b": 5.216, "c": 7.779, "beta": 95.59}, "sites": [["Ba", "2a", 0, 0, 0], ["Pd", "2c", 0, 0, 0.5], ["P", "4i", 0.3747, 0, 0.6963], ["O", "4i", 0.2471, 0, 0.5371], ["O", "4i", 0.3152, 0, 0.8753], ["O", "8j", 0.0098, 0.2577, 0.3118]], "relaxed_in": "r²SCAN", "starting_structure": "a calculated one from the Open Quantum Materials Database"}, "ground_state": {"method": "r²SCAN", "program": "dft", "energy_above_hull_meV_per_atom": 2, "magnetic_order": "none"}, "notes_on_the_results": {"notes": ["Where the gap without exact exchange is narrow or closed, as it is here, HSE06's electronic permittivity can be far off."]}, "run_times": {"this_property": ["HSE06 single point (12 atoms, 30 k-points): 14 s on 16 vCPUs (Intel Xeon).", "HSE06 DFPT permittivity and Born charges with their ground state (12 atoms, 30 k-points, further k-points of its own for the field's response): 73 s on 16 vCPUs (Intel Xeon).", "Together these used 23 vCPU-minutes."]}}